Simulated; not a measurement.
{"formula": "Ba2RhAg", "space_group": "Amm2", "property": "Bader charges", "method": {"name": "r²SCAN, with Bader's analysis of the density", "program": "our DFT code", "known_error": "In our tests on over 100 crystals, our DFT code's and VASP's mean charges of an element differed by 0.01 e in the median, and by about 0.3 e at most, in perchlorates, where our DFT code's match a calculation with all the electrons."}, "notes": ["A Bader charge is not an oxidation state: in a salt it's usually smaller, and in an alloy it also counts how the atoms share the space.", "Our own script averages the atoms' charges, and gives any maximum of the density on a bond between two like atoms of a non-metal or metalloid to those atoms.", "Electrons between the atoms, as in an electride, count as an atom's unless the density has a maximum there."], "values": {"mean_charges_e": {"Ba": 1.1, "Rh": -1.32, "Ag": -0.87}, "mean_basin_volumes_Å3": {"Ba": 30.7, "Rh": 34.1, "Ag": 31.2}}, "structure": {"cell": {"a": 4.723, "b": 4.569, "c": 11.746}, "sites": [["Ba", "2a", 0, 0, 0], ["Ba", "2b", 0.5, 0, 0.2779], ["Rh", "2a", 0, 0, 0.6995], ["Ag", "2b", 0.5, 0, 0.5781]], "relaxed_in": "r²SCAN", "starting_structure": "a calculated one from the Alexandria database"}, "ground_state": {"method": "r²SCAN", "program": "our DFT code", "energy_above_hull_meV_per_atom": 47, "magnetic_order": "none"}, "run_times": {"this_property": ["Our DFT code, r²SCAN single point with Bader charges (4 atoms, 1,600 k-points): 69 s on 4 vCPUs (Intel Xeon)."]}}